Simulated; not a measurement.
{"property": "XPS core-level shifts at a defect", "host": "zinc-blende ZnSe", "formula": "ZnSe", "space_group": "F-43m", "defect": "In on a site of Zn next to Li on a site of Zn", "symbol": "In_Zn–Li_Zn(0)", "charge": 0, "series": ["Core-level shifts of In in zinc-blende ZnSe", "Core-level shifts of Li in zinc-blende ZnSe", "Core-level shifts of the host's atoms around a guest on a site of Zn next to Li on a site of Zn in zinc-blende ZnSe"], "method": "Every value is calculated by DFT, and not measured, in the plane-wave PAW program VASP 6.6.1. The cell has 216 sites, on a lattice from r²SCAN in our DFT code, with one mean-value k-point, a cutoff of 320 eV, a finer grid for the density than usual and the PAW files In_d, Li_GW, Se_GW and Zn. The start is the lowest state of this charge in an earlier search of many sites, shapes and spins, in r²SCAN and HSE06. Its relaxation is in the meta-GGA r²SCAN, as a closed shell. That state's bonds, charges and core levels are used to choose at most three atoms, within 5.5 Å of the defect. On that structure, r²SCAN, the screened hybrid HSE06 and the GGA PBEsol give each one's binding energy as the difference of two total energies (ΔSCF), without and with a whole core hole. Its electron leaves the cell, the valence electrons relax, and the atoms and the other core electrons are held. The hole has no spin, and there is no spin–orbit coupling. Such an energy holds a constant of the PAW file, so only its shift is given, from a reference in the same supercell. Our own code aligns each cell with the perfect one by its far atoms' core levels, and takes out the potential of a charged defect's images, as Kumagai and Oba's point charges (Phys. Rev. B 89, 195205) in the crystal's calculated static permittivity. Bader charges are from critic2, with the smooth valence density summed in the whole density's basins, so they can differ from all-electron ones. The warm-ups start from neutral atoms' density, which in a charged cell draws a harmless warning from VASP's mixer (BRMIX).", "definitions": "A positive shift is to a higher binding energy. It's that between two peaks of one sample, with one Fermi level, in the limit of few defects. A defect that moves the Fermi level also moves all the peaks together, which isn't counted. A charged defect's own potential is counted, with no screening by free carriers or by a nearby defect of the other sign. The initial-state part is from the Kohn–Sham core level in the ground state, and the screening part is the rest, which is negative where the electrons screen the hole better than at the reference. The final state is the one that an SCF with a closed shell reached, and there are no satellites, widths or intensities. Few atoms lie beside a dilute defect, so a shift doesn't show that its peak could be seen. A small v is a vacancy.", "lab_check": "This method missed its lab check, whose mark was a mean miss of 25%. On 36 shifts of a host's atom with one or two known bonds changed, r²SCAN's mean miss was 0.63 eV, or 56% of the measured shifts' mean size (59% in HSE06 and 52% in PBEsol). Of the 34 that were measured at 0.3 eV or more, it gave 33 the right sign and 1 almost no shift, but it gave the smaller shift of Si–H in silicon the wrong sign. All are lines of O, C, Si, Ge or As, so no metal's line was checked, and none was measured at a lone defect in a bulk crystal. They are of the same bond at a surface, at an interface or in a film, where its strain, screening and charge differ. Our shift was too large in 13 of the 14 where our defect was charged (mostly O–H), and too small in 15 of the 22 where it was neutral. On 6 shifts between two forms of a guest, mostly in heavily doped or implanted samples, r²SCAN's mean miss was 2.55 eV (89%), with every sign right. Most of that miss is from two shifts in SiO₂ between forms of opposite charge, which it made about 2.5 times too large.", "known_error": "In our tests in r²SCAN, a cell about twice as large moved 35 shifts at 16 charged defects by a mean 0.02 eV (1.5% of their mean size) and at most 0.08, and 12 shifts at 6 neutral ones by a mean 0.04 eV (6%) and at most 0.15, at a deep defect in silicon. A cutoff of 600 eV with harder PAW files for the light elements moved 20 shifts by a mean 0.01 eV (0.7%). Like atoms' core levels in the perfect cells differ by up to 0.04 eV, and mostly by under 0.01, so a shift of under 0.1 eV means little. Searching 61 defects again, with three times the random moves, found a lower state at 7 of their 183 stable charges (4%).", "lines": [{"line": "In 3d", "atom": "In1", "which": "the defect's own In", "neighbours_in_r²SCAN": "4 Se at 2.55 to 2.60 Å", "Bader_charge_in_r²SCAN_e": 1.12, "against": "the line of In_Zn(+1) in the same crystal", "shift_eV": {"r²SCAN": -0.37, "HSE06": -0.38, "PBEsol": -0.35}, "agreement_between_methods": "The three methods agree on the sign. They span 0.03 eV, or 8% of their mean size.", "parts_in_r²SCAN_eV": {"initial_state": -0.38, "screening": 0.01}, "alignment_and_images_included_in_r²SCAN_eV": -0.26, "reference_sites_in_r²SCAN": [{"neighbours": "4 Se at 2.59 Å", "Bader_charge_e": 1.12}]}, {"line": "Li 1s", "atom": "Li2", "which": "the defect's own Li", "neighbours_in_r²SCAN": "4 Se at 2.45 to 2.49 Å", "Bader_charge_in_r²SCAN_e": 0.84, "against": "the line of Li_Zn(-1) in the same crystal", "shift_eV": {"r²SCAN": 0.37, "HSE06": 0.37, "PBEsol": 0.35}, "agreement_between_methods": "The three methods agree on the sign. They span 0.02 eV, or 6% of their mean size.", "parts_in_r²SCAN_eV": {"initial_state": 0.37, "screening": 0.0}, "alignment_and_images_included_in_r²SCAN_eV": 0.29, "reference_sites_in_r²SCAN": [{"neighbours": "4 Se at 2.47 Å", "Bader_charge_e": 0.84}]}, {"line": "Se 3d", "atom": "Se6", "which": "the Se whose bonds the defect changes most, or one of several such, which is on or near a site of its own, 2.5 Å from the nearest part of the defect", "neighbours_in_r²SCAN": "2 Zn at 2.45 Å, 1 Li at 2.49 Å and 1 In at 2.55 Å", "Bader_charge_in_r²SCAN_e": -0.86, "against": "the line of Se in the perfect crystal", "shift_eV": {"r²SCAN": -0.02, "HSE06": -0.01, "PBEsol": -0.04}, "agreement_between_methods": "The three methods agree that it's within 0.1 eV of zero. They span 0.03 eV.", "parts_in_r²SCAN_eV": {"initial_state": -0.04, "screening": 0.02}, "alignment_and_images_included_in_r²SCAN_eV": 0.03, "reference_sites_in_r²SCAN": [{"neighbours": "4 Zn at 2.45 Å", "Bader_charge_e": -0.8}]}], "structure_in_r²SCAN": {"shape": "One In lies on a 4-fold site of Zn, with 4 Se at 2.55 to 2.60 Å. One Li lies on a 4-fold site of Zn, with 4 Se at 2.45 to 2.49 Å. Those two atoms are 4.04 Å apart.", "largest_force_eV_per_Å": 0.03, "triplet_above_the_closed_shell_at_this_structure_and_k_point_eV": 2.37, "nearest_and_most_shifted_atoms": {"columns": "atom, x, y and z (Å from the defect's middle), Bader charge (e), and initial-state shift (eV; In 3d, Li 1s, Se 3d and Zn 2p) from its own site in the perfect crystal, or for one of the defect's own atoms from its reference", "rows": ["In1 -1.426 -0.031 1.427 +1.12 -0.38", "Li2 1.427 0.031 -1.427 +0.84 +0.37", "Se3 2.813 -1.436 -2.813 -0.90 -0.59", "Se4 2.812 1.422 0.044 -0.90 -0.51", "Se5 -0.044 1.422 -2.812 -0.90 -0.51", "Se6 0.042 -1.513 -0.042 -0.86 -0.04", "Se7 0.043 1.494 2.932 -0.79 +0.35", "Se8 -2.932 1.493 -0.043 -0.79 +0.35", "Se9 -2.949 -1.490 2.949 -0.79 +0.40", "Zn10 4.201 -0.039 -4.201 +0.80 -0.19", "Zn11 1.352 2.817 -4.203 +0.80 -0.16", "Zn12 4.203 2.818 -1.352 +0.80 -0.16", "Zn13 4.207 -2.819 -1.423 +0.80 -0.17", "Zn14 1.423 -2.819 -4.207 +0.80 -0.17", "Zn15 -1.433 0.039 -4.213 +0.80 -0.13", "Zn16 4.213 0.039 1.433 +0.80 -0.13", "Zn17 -4.332 0.031 4.332 +0.80 +0.17"]}, "references": {"In_Zn(+1)": "One In lies on a 4-fold site of Zn, with 4 Se at 2.59 Å.", "Li_Zn(-1)": "One Li lies on a 4-fold site of Zn, with 4 Se at 2.47 Å."}, "primitive_cell_Å": ["2.8333 -2.8333 0.0000", "-2.8333 0.0000 -2.8333", "2.8333 2.8333 0.0000"], "supercell_matrix": [[-3, 0, 3], [-3, 0, -3], [-3, -6, -3]], "nearest_image_Å": 17}, "run_times": ["r²SCAN relaxation in VASP, with core levels and a triplet's single point, 3 runs (216 atoms): 1,630 to 2,790 s each on 16 vCPUs (AMD EPYC, Intel Xeon).", "r²SCAN relaxation of the perfect cell in VASP, with core levels (216 atoms): 1,270 s on 16 vCPUs (AMD EPYC).", "r²SCAN single point in VASP, and its Bader charges in critic2, 4 runs (216 atoms): 962 to 1,442 s each on 16 vCPUs (AMD EPYC, Intel Xeon).", "r²SCAN single points without a core hole and with each, in VASP, from a semilocal warm-up, 4 runs (216 atoms): 1,395 to 3,895 s each on 16 vCPUs (AMD EPYC, Intel Xeon).", "HSE06 single point without a core hole, in VASP, from a semilocal warm-up, 4 runs (216 atoms): 5,394 to 6,090 s each on 16 vCPUs (AMD EPYC, Intel Xeon).", "HSE06 single point with a core hole, in VASP, from a semilocal warm-up, 6 runs (216 atoms): 5,150 to 7,164 s each on 16 vCPUs (AMD EPYC, Intel Xeon).", "PBEsol single points without a core hole and with each, in VASP, from a semilocal warm-up, 4 runs (216 atoms): 805 to 2,822 s each on 16 vCPUs (AMD EPYC, Intel Xeon).", "PBEsol single point without a core hole, in VASP, from a semilocal warm-up (216 atoms): 450 s on 16 vCPUs (AMD EPYC)."]}